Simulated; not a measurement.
{"formula": "Cs2CuAl3F12", "space_group": "R-3m", "property": "spin–orbit splittings at the band edges", "method": {"name": "r²SCAN with spin–orbit coupling", "program": "dft", "known_error": "In our tests on 11 semiconductors with no atom heavier than tellurium, r²SCAN's split-off energies were typically 5% under the measured ones (in Carrier and Wei, arXiv:cond-mat/0403409), while its gaps are usually too narrow, and its spin splittings have had only one test against measurement (Sakano et al., arXiv:1205.3005)."}, "notes": ["The bands, and so the gap, were made self-consistent with spin–orbit coupling, with no atom moved.", "The crystal has an inversion, which with time reversal keeps every level twofold, so no band's spins are split.", "Coordinates of k are in the reciprocal axes of the conventional cell.", "The remaining notes are on the crystal's structure and ground state.", "r²SCAN puts Cu's and Ag's filled d levels too high, so such a compound's gap is typically 1 to 2 eV too narrow, and can close."], "structure": {"cell": {"a": 7.012, "c": 18.074}, "sites": [["Cs", "6c", 0, 0, 0.3786], ["Cu", "3a", 0, 0, 0], ["Al", "9d", 0.5, 0, 0.5], ["F", "18h", 0.1251, 0.8749, 0.1733], ["F", "18h", 0.1541, 0.8459, 0.9305]], "relaxed_in": "r²SCAN", "starting_structure": "a calculated one from the Alexandria database"}, "values": {"r²SCAN_gap_without_the_coupling_eV": 1.83, "r²SCAN_gap_with_the_coupling_eV": 1.79, "valence_top_at": "zone-boundary point k = (0, 0, 1.5)", "conduction_bottom_at": "Γ", "valence_spin_splitting_meV": 0, "valence_spin_splitting_coefficient_α_eV_Å": 0, "conduction_spin_splitting_meV": 0, "conduction_spin_splitting_coefficient_α_eV_Å": 0}, "ground_state": {"method": "r²SCAN", "program": "dft", "energy_above_hull_meV_per_atom": 36, "magnetic_order": "none"}, "notes_on_the_results": {"notes": ["Without the coupling, neither edge is a threefold level that lies clear of the other bands, so no split-off energy is given."]}, "run_times": {"this_property": ["r²SCAN+SOC single point with band energies (18 atoms, 50 k-points, with a search for the band edges over many further k-points): 14 s on 16 vCPUs (Intel Xeon)."]}}